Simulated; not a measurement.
{"formula": "Ba2AuScO6", "space_group": "Fm-3m", "property": "effective masses", "method": {"name": "r²SCAN without spin–orbit coupling or phonons, as the bare bands' conductivity masses, averaged over each edge's carriers at 300 K", "program": "The DFT code and BoltzTraP2 26.3.1"}, "notes": ["The distance to the next band is the least at one k-point, among the states within 0.1 eV of the edge.", "Spin–orbit coupling on its heavy atoms can change the masses markedly.", "The remaining notes are on the crystal's structure and ground state.", "In our tests on compounds of Rh, Ir, Pd, Pt or Au with oxygen or a halogen, the gap in r²SCAN was typically 30 to 50% narrower than HSE06's, which may itself be too wide."], "caution": "Some of these results are doubtful; see the notes after them.", "structure": {"cell": {"a": 8.189}, "sites": [["Ba", "8c", 0.25, 0.25, 0.25], ["Au", "4a", 0, 0, 0], ["Sc", "4b", 0.5, 0.5, 0.5], ["O", "24e", 0.2449, 0, 0]], "relaxed_in": "r²SCAN", "starting_structure": "a calculated one from the Open Quantum Materials Database"}, "values": {"electron_mass_mₑ": 0.62, "electron_density_of_states_mass_mₑ": 5.0, "effective_density_of_conduction_states_at_300_K_per_cm3": 2.8e+20, "conduction_bottom_at": "X", "distance_to_the_next_conduction_band_eV": 0.0, "hole_mass_mₑ": 4.7, "hole_density_of_states_mass_mₑ": 15, "effective_density_of_valence_states_at_300_K_per_cm3": 1.5e+21, "valence_top_at": "X", "distance_to_the_next_valence_band_eV": 0.0}, "ground_state": {"method": "r²SCAN", "program": "dft", "energy_above_hull_meV_per_atom": 1, "magnetic_order": "none"}, "notes_on_the_results": {"notes": ["Two bands meet at the valence top, to within 5 meV.", "With spin–orbit coupling the conduction bottom is at Γ, so the electrons' masses may differ from these.", "The gap of these bands, 1.73 eV, is well under HSE06's with spin–orbit coupling, 2.92, so their edges may be other states than the real ones, or have other shapes."], "on_the_method": {"known_error": "We have no test on bands as narrow as its holes', whose masses depend strongly on the functional, and whose real carriers often hop as small polarons."}}, "run_times": {"this_property": ["r²SCAN single point with band energies, 3 runs (10 atoms, 4×4×4 k-mesh): from 7 s (bands at 20 k-points) to 18 s (bands at 116 k-points) on 4 vCPUs (AMD EPYC), summing to 33 s.", "r²SCAN single point with band energies, 4 runs (10 atoms, 4×4×4 k-mesh): from 8 s (bands at 243 k-points) to 20 s (bands at 320 k-points) on 16 vCPUs (AMD EPYC), summing to 52 s.", "BoltzTraP2, band interpolation and Boltzmann transport (10 atoms, 8 bands, 589 irreducible k-points): 26 s on 4 vCPUs (AMD EPYC).", "Together these used 18 vCPU-minutes."]}}